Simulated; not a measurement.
{"formula": "La2Cu3Zn5", "space_group": "Ibam", "property": "relaxed structure and formation energy", "method": {"name": "r²SCAN", "program": "dft", "known_error": "On alloys and other crystals with few anions or none in our tests, it missed measured formation enthalpies by 0.05 eV per atom and volumes by 1.5% on average. Its competing phases and elements may have used any of our builds. Put on one zero, their energies agreed within 0.13 meV per atom in nine of ten, but about one magnetic run in fifty ended in another state."}, "notes": ["The hull is built from a list of measured and predicted phases of these elements, in the same method. Most of those were relaxed by a learned potential and then loosely by DFT, which in a few left the potential's cell as it was.", "In our tests the cohesive energies of 22 transition metals missed by 0.4 eV per atom on average, and a compound carries its elements' errors in proportion.", "The states at the Fermi level are averaged over about 0.1 eV.", "A label such as Cu1 counts that element's sites, in the structure's order.", "The formation energy is relative to double hcp La, fcc Cu and hcp Zn.", "Our list of phases has no other structure of this formula, so none was compared."], "values": {"formation_energy_eV_per_atom": -0.275, "energy_above_hull_meV_per_atom": 46, "cohesive_energy_eV_per_atom": 2.97, "band_gap_eV": 0.0, "states_at_fermi_level_per_eV_per_atom": 0.51, "unenhanced_sommerfeld_coefficient_mJ_per_K2_per_mol_of_atoms": 1.2, "density_g_per_cm3": 7.25, "volume_Å3_per_atom": 18.2, "magnetic_order": "none", "dimensions_of_bonding": 3, "is_polar": false, "nearest_neighbours_Å": {"Cu–Zn": 2.48, "La–Cu": 3.03}, "neighbours": {"La": "7 Cu at 3.03 to 3.80 Å, 10 Zn at 3.10 to 3.45 Å and 2 La at 4.02 Å", "Cu1": "6 Zn (4 at 2.48 and 2 at 2.60 Å) and 2 Cu at 2.77 Å", "Cu2": "5 Zn (2 at 2.52 and 3 at 2.56 Å) and 4 La (2 at 3.03, 1 at 3.26 and 1 at 3.34 Å)", "Zn1": "4 Cu at 2.52 Å, 2 Zn at 2.77 Å and 4 La at 3.17 Å", "Zn2": "3 Cu (2 at 2.56 and 1 at 2.60 Å), 4 Zn (2 at 2.61 and 2 at 2.77 Å) and 4 La (2 at 3.30 and 2 at 3.35 Å)", "Zn3": "3 Cu (2 at 2.48 and 1 at 2.56 Å), 2 Zn at 2.61 Å and 4 La (2 at 3.10, 1 at 3.18 and 1 at 3.45 Å)"}, "lowest_mixture_of_other_formulas": [{"formula": "LaCu2Zn3", "space_group": "P6/mmm", "share_of_atoms": 0.8, "formation_energy_eV_per_atom": -0.313, "structure_is_by_analogy": true}, {"formula": "LaZn2", "space_group": "Imma", "share_of_atoms": 0.15, "formation_energy_eV_per_atom": -0.4, "structure_is_from": "the Materials Project"}, {"formula": "LaCu2", "space_group": "P6/mmm", "share_of_atoms": 0.05, "formation_energy_eV_per_atom": -0.195, "structure_is_from": "the Materials Project"}], "energy_above_that_mixture_meV_per_atom": 46}, "structure": {"cell": {"a": 10.354, "b": 12.674, "c": 5.549}, "sites": [["La", "8j", 0.2163, 0.3612, 0], ["Cu", "4a", 0, 0, 0.25], ["Cu", "8j", 0.0981, 0.6454, 0], ["Zn", "4b", 0.5, 0, 0.25], ["Zn", "8g", 0, 0.2049, 0.25], ["Zn", "8j", 0.1636, 0.0925, 0]], "relaxed_in": "r²SCAN", "before_relaxation": {"source": "a calculated one from the Alexandria database", "space_group": "Ibam", "cell": {"a": 10.423, "b": 12.887, "c": 5.564}, "sites": [["La", "8j", 0.2152, 0.3585, 0], ["Cu", "4a", 0, 0, 0.25], ["Cu", "8j", 0.0963, 0.6476, 0], ["Zn", "4b", 0.5, 0, 0.25], ["Zn", "8g", 0, 0.2026, 0.25], ["Zn", "8j", 0.1688, 0.0887, 0]]}}, "notes_on_the_results": {"notes": ["DFT reaches this structure both by itself and after a learned potential has taken the relaxation's first steps. No distortion of lower symmetry was looked for, except any that an order of spins or orbitals brings, so the crystal may be unstable against one.", "No lower state came from starting with parallel or opposed spins."]}, "run_times": {"relaxation_and_ground_state": ["The learned potential PET-MAD, first guess at the structure, which DFT may not use (20 atoms): 19 s on 4 vCPUs (AMD EPYC).", "r²SCAN single point, 2 runs (20 atoms, 32 k-points, spin-polarised): 46 to 56 s each on 4 vCPUs (Intel Xeon).", "r²SCAN single point, 11 runs: from 11 s (20 atoms, 135 k-points, light settings) to 60 s (40 atoms, 72 k-points, spin-polarised, light settings) on 16 vCPUs (Intel Xeon), summing to 5.9 min.", "r²SCAN relaxation, 2 runs (20 atoms): 12 s (45 k-points, 4 steps) and 29 s (135 k-points, 7 steps) on 16 vCPUs (Intel Xeon).", "r²SCAN single point with band energies (20 atoms, 135 k-points, bands at 122 k-points): 47 s on 16 vCPUs (Intel Xeon).", "Together these used 2.1 vCPU-hours."]}}